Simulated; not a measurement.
{"formula": "Sr8NiIn2", "space_group": "C2/m", "property": "Bader charges", "method": {"name": "r²SCAN, with Bader's analysis of the density", "program": "our DFT code", "known_error": "In our tests on over 100 crystals, our DFT code's and VASP's mean charges of an element differed by 0.01 e in the median, and by about 0.3 e at most, in perchlorates, where our DFT code's match a calculation with all the electrons."}, "notes": ["Sites are numbered by element in the order of the structure's list, and are given only where an element's atoms differ by 0.05 e or more.", "A Bader charge is not an oxidation state: in a salt it's usually smaller, and in an alloy it also counts how the atoms share the space.", "Our own script averages the atoms' charges, and gives any maximum of the density on a bond between two like atoms of a non-metal or metalloid to those atoms.", "Electrons between the atoms, as in an electride, count as an atom's unless the density has a maximum there.", "The remaining notes are on the crystal's structure and ground state.", "r²SCAN can give a metal moments that are too large, or that the real one lacks, and can choose the wrong order."], "caution": "The crystal's structure or ground state is in some doubt; see the notes after the results.", "structure": {"cell": {"a": 24.154, "b": 4.548, "c": 8.84, "beta": 93.3}, "sites": [["Sr", "4i", 0.0992, 0, 0.5247], ["Sr", "4i", 0.1238, 0, 0.0176], ["Sr", "4i", 0.2663, 0, 0.3022], ["Sr", "4i", 0.4919, 0, 0.7813], ["Ni", "2a", 0, 0, 0], ["In", "4i", 0.3394, 0, 0.6944]], "relaxed_in": "r²SCAN", "starting_structure": "a calculated one from the Alexandria database"}, "values": {"mean_charges_e": {"Sr": 0.89, "Ni": -2.23, "In": -2.46}, "charges_of_unlike_sites_e": {"Sr1": 0.47, "Sr2": 1.02, "Sr3": 1.07, "Sr4": 1.01}, "mean_basin_volumes_Å3": {"Sr": 35.9, "Ni": 51.1, "In": 73.2}}, "ground_state": {"method": "r²SCAN", "program": "our DFT code", "energy_above_hull_meV_per_atom": 99, "magnetic_order": "ferromagnetic", "kind_of_order_is_decided_in_this_method": false}, "notes_on_the_results": {"notes": ["The remaining notes are on the crystal's structure and ground state.", "The magnetic order is undecided, since a rougher run with opposed spins, which are slight within the atomic spheres, ended near or below parallel spins and wasn't followed up."]}, "run_times": {"this_property": ["Our DFT code, r²SCAN single point with Bader charges (11 atoms, 225 k-points, spin-polarised): 18 min on 16 vCPUs (AMD EPYC)."]}}